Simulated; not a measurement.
{"formula": "Rb2LiSn4", "space_group": "P-1", "property": "orbital make-up of the electronic states", "method": {"name": "r²SCAN, with Löwdin's projections of the states", "program": "our DFT code", "known_error": "In our tests on 61 crystals, our DFT code and VASP agreed within 0.05 eV on a centre and 1 point on a share nine times in ten, but another choice of orbitals often changes a share by 10 to 60% of itself, and typically moves a centre by 0.1 eV, or by 0.3 for an early metal's d and 0.7 for a metal's p."}, "notes": ["Our DFT code projects the states on free atoms' orbitals, made orthogonal by Löwdin's method, and our own script averages over energy, so counts and shares are approximate.", "A shell's centre is the mean energy of the middle 80% of its filled states, over all its element's atoms, and its marks are the means around their 10% and 90% points. Its count includes its share of the bonds, so a formally empty shell has one too.", "Energies are from the valence-band top, and states are counted down to −17 eV. A shell may have gaps between its marks, so its centre is a mean and needn't be a level. Weight in a distant band can pull a mark far out, and the centre too.", "The shares of the highest filled and the lowest empty state are means over any states that are degenerate with them. Those within 0.3 eV can differ, since a flatter band nearby can outweigh that state.", "The rest of the states lies in shells that aren't named, such as most elements' outer s, or in no orbital, as between the atoms. Most metals' empty p shells aren't projected on, so their neighbours' counts and shares take in part of that weight.", "These states are calculated without spin–orbit coupling, which would split Rb 4p and Sn 5p.", "The remaining notes are on the crystal's structure and ground state.", "The gap in r²SCAN is typically 20 to 30% too narrow, by our tests."], "structure": {"cell": {"a": 9.764, "b": 14.889, "c": 15.037, "alpha": 97.36, "beta": 103.61, "gamma": 102.45}, "sites": [["Rb", "2i", 0.0064, 0.1312, 0.3707], ["Rb", "2i", 0.0374, 0.3968, 0.1266], ["Rb", "2i", 0.1036, 0.9084, 0.9346], ["Rb", "2i", 0.1608, 0.4665, 0.4381], ["Rb", "2i", 0.3409, 0.04, 0.5652], ["Rb", "2i", 0.3963, 0.5944, 0.0621], ["Rb", "2i", 0.468, 0.3503, 0.6154], ["Rb", "2i", 0.4868, 0.8839, 0.1139], ["Li", "2i", 0.2041, 0.2481, 0.9544], ["Li", "2i", 0.2053, 0.7525, 0.4537], ["Li", "2i", 0.291, 0.5441, 0.749], ["Li", "2i", 0.2981, 0.047, 0.249], ["Sn", "2i", 0.0065, 0.0977, 0.8056], ["Sn", "2i", 0.0027, 0.8655, 0.3858], ["Sn", "2i", 0.0925, 0.3486, 0.6467], ["Sn", "2i", 0.1032, 0.7425, 0.1123], ["Sn", "2i", 0.1492, 0.399, 0.8556], ["Sn", "2i", 0.1558, 0.6391, 0.2683], ["Sn", "2i", 0.2428, 0.2335, 0.2407], ["Sn", "2i", 0.2491, 0.6894, 0.6395], ["Sn", "2i", 0.2545, 0.24, 0.7701], ["Sn", "2i", 0.258, 0.852, 0.3044], ["Sn", "2i", 0.3266, 0.7367, 0.8524], ["Sn", "2i", 0.3685, 0.1393, 0.0994], ["Sn", "2i", 0.389, 0.8854, 0.7426], ["Sn", "2i", 0.4186, 0.3506, 0.1398], ["Sn", "2i", 0.4777, 0.2, 0.3985], ["Sn", "2i", 0.4883, 0.3916, 0.3535]], "relaxed_in": "r²SCAN", "starting_structure": "a calculated one from the Materials Project"}, "values": {"filled_shells": {"Rb 4p": {"electrons_per_atom": 6.0, "centre_eV": -12.44, "lower_mark_eV": -12.6, "upper_mark_eV": -12.3}, "Sn 5s": {"electrons_per_atom": 1.6, "centre_eV": -6.42, "lower_mark_eV": -9.3, "upper_mark_eV": -3.0}, "Sn 5p": {"electrons_per_atom": 2.8, "centre_eV": -1.88, "lower_mark_eV": -6.6, "upper_mark_eV": -0.4}}, "shares_within_0.3_eV_of_the_valence_band_top_percent": {"Sn 5p": 91, "Sn 5s": 2, "the rest": 7}, "shares_within_0.3_eV_of_the_conduction_band_bottom_percent": {"Sn 5p": 50, "Sn 5s": 16, "the rest": 34}, "shares_of_the_highest_filled_state_percent": {"Sn 5p": 94, "Sn 5s": 1, "the rest": 5}, "shares_of_the_lowest_empty_state_percent": {"Sn 5p": 49, "Sn 5s": 11, "the rest": 39}}, "ground_state": {"method": "r²SCAN", "program": "our DFT code", "energy_above_hull_meV_per_atom": 0, "magnetic_order": "none"}, "notes_on_the_results": {"notes": ["The highest energy at which Rb 4p holds most of the states is −12.21 eV, and the next band begins 2.10 eV above that."]}, "run_times": {"this_property": ["Our DFT code, r²SCAN single point with density of states (56 atoms, 3×3×3 k-mesh, 96-point k-mesh for the density of states): 18 min on 16 vCPUs (Intel Xeon)."]}}